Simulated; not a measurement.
{"formula": "Pt3Cu3Al2", "space_group": "Pmmm", "property": "plasma frequency and Fermi velocity", "method": {"name": "r²SCAN", "program": "The DFT code and BoltzTraP2 26.3.1", "known_error": "In our tests on 28 metals, its plasma frequencies missed the measured ones by 13% in the median and were mostly too high, most of all in the magnets Fe and FeSn, at 1.7 and 2.6 times the measured."}, "notes": ["BoltzTraP2 interpolated the bands from 336 irreducible k-points. The sums over the Fermi surface are at 300 K, without spin–orbit coupling. The plasma frequency is Drude's, unscreened. All electrons are taken to have one mean free path λ, which isn't calculated. Correlations that make electrons heavier are left out."], "structure": {"cell": {"a": 3.854, "b": 3.923, "c": 7.097}, "sites": [["Pt", "1a", 0, 0, 0], ["Pt", "1c", 0, 0, 0.5], ["Pt", "1f", 0.5, 0.5, 0], ["Cu", "1h", 0.5, 0.5, 0.5], ["Cu", "2r", 0, 0.5, 0.2565], ["Al", "2s", 0.5, 0, 0.2483]], "relaxed_in": "r²SCAN", "starting_structure": "a calculated one from the Alexandria database"}, "values": {"plasma_frequency_eV": 4.73, "rms_fermi_velocity_1e5_m_per_s": 7.24, "resistivity_times_mean_free_path_1e-16_ohm_m2": 17.2, "lowest_plasma_frequency_eV": 3.77, "highest_plasma_frequency_eV": 5.29, "resistivity_times_mean_free_path_along_best_axis_1e-16_ohm_m2": 15.0, "resistivity_times_mean_free_path_along_worst_axis_1e-16_ohm_m2": 22.7}, "ground_state": {"method": "r²SCAN", "program": "dft", "energy_above_hull_meV_per_atom": 35, "magnetic_order": "none"}, "notes_on_the_results": {"notes": ["The plasma frequency is 5.29 eV along a, 5.00 along c and 3.77 along b, with a root mean square of 4.73. On their own k-mesh, these sums have 0.22 states per eV and atom at the Fermi level.", "The resistivity times λ is 15.0 × 10⁻¹⁶ Ω m² along a, 15.7 along c and 22.7 along b, with a harmonic mean of 17.2."]}, "run_times": {"this_property": ["r²SCAN single point with band energies (8 atoms, 392 k-points, bands at 135 k-points): 21 s on 4 vCPUs (AMD EPYC).", "r²SCAN single point with band energies, 2 runs (8 atoms, 392 k-points): 10 s (bands at 336 k-points) and 15 s (bands at 320 k-points) on 16 vCPUs (AMD EPYC).", "BoltzTraP2, band interpolation and Boltzmann transport, 2 runs (8 atoms, 5 bands): 13 s (135 irreducible k-points) and 16 s (336 irreducible k-points) on 4 vCPUs (AMD EPYC).", "Together these used 10 vCPU-minutes."]}}